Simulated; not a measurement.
{"formula": "LaBiO3", "space_group": "C2/c", "property": "second-order optical susceptibility", "method": {"name": "the symmetry of the structure as r²SCAN relaxed it, within 0.03 Å", "program": "dft", "known_error": "It is exact for that structure, but the relaxation can lose a weak distortion, and can't find one that the starting structure's symmetry forbids."}, "notes": ["The values leave out spin–orbit coupling.", "The remaining notes are on the crystal's structure and ground state.", "With spin–orbit coupling a gap in r²SCAN is usually too narrow, so it needn't be nearer the real one than the gap without."], "caution": "The crystal's structure or ground state is in some doubt; see the notes after the results.", "values": {"powder_d_pm_per_V": 0.0, "largest_d_with_pump_and_harmonic_polarised_alike_pm_per_V": 0.0}, "structure": {"cell": {"a": 10.964, "b": 6.591, "c": 11.242, "beta": 108.61}, "sites": [["La", "4c", 0.25, 0.25, 0], ["La", "4e", 0, 0.2439, 0.25], ["Bi", "8f", 0.1347, 0.3526, 0.6375], ["O", "8f", 0.074, 0.3449, 0.0788], ["O", "8f", 0.1491, 0.4564, 0.8185], ["O", "8f", 0.1819, 0.0482, 0.3651]], "relaxed_in": "r²SCAN", "starting_structure": "a calculated one from the Alexandria database"}, "ground_state": {"method": "r²SCAN", "program": "dft", "energy_above_hull_meV_per_atom": 89, "magnetic_order": "none"}, "notes_on_the_results": {"notes": ["It is zero, since the crystal has an inversion centre.", "The remaining notes are on the crystal's structure and ground state.", "The crystal's relaxation began in space group Cc with 20 atoms in the primitive cell, and ended within 0.03 Å of the higher symmetry of space group C2/c.", "Another structure of this formula, one built by analogy with a form of LaAsO₃, in space group P2_1/m, lies 10 meV per atom below the crystal.", "Without spin–orbit coupling, a wide gap in r²SCAN of an oxide of Bi is typically within about 10% of the measured edge of absorption."]}}